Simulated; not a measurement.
{"title": "H* + H* → H₂(g), at an adatom and the nearest rest atom (Si–H and Ge–H) on Si(111)-2×2 with adatoms", "sort": "recombinative desorption", "process": "epitaxy on Si from the vapour, or its doping, pretreatment or contamination", "equation": "H* + H* → H₂(g)", "surface": "Si(111)-2×2 with adatoms: one adatom over a second-layer atom (the T4 site) and one rest atom in each 2×2 unit, as a model of the clean face's larger reconstruction. It is clean but for the reacting site. The site is an adatom and the nearest rest atom (Si and Ge), which each bear H. In the equation, * marks a group on the surface.", "series": [{"series": "recombinative desorption, as the face changes (reaction: H* + H* → H₂(g); crystal: Si; cover of the other sites: none; site's atoms: Si and Ge)", "what_changes": "the face", "here": "(111)-2×2 with adatoms, at an adatom and the nearest rest atom (Si–H and Ge–H)"}, {"series": "recombinative desorption, as the site's atoms change (reaction: H* + H* → H₂(g); crystal: Si; face: (111)-2×2 with adatoms; cover of the other sites: none; site: an adatom and the nearest rest atom)", "what_changes": "the site's atoms", "here": "at an adatom and the nearest rest atom (Si–H and Ge–H)"}, {"series": "recombinative desorption, as the reaction changes (crystal: Si; face: (111)-2×2 with adatoms; cover of the other sites: none; site: an adatom and the nearest rest atom; site's atoms: Si and Ge)", "what_changes": "the reaction", "here": "H* + H* → H₂(g), at an adatom and the nearest rest atom (Si–H and Ge–H)"}], "method": {"slab": "The slab has 8 atomic layers, and was built at the bulk's r²SCAN+rVV10 lattice constants. Its lowest two layers are held, as is the underside's ending of H. The top's reconstruction and cover were chosen, and weren't tested against others. For this record DFT relaxed all but the 36 held atoms of the slab's 113 (GeSi₉₈H₁₄), in a periodic cell of 13.31 by 13.31 Å at 60° (1.54 nm²) that is 27.5 Å high.", "dft": "Plane-wave PAW DFT in our DFT code, with a cutoff of 510 eV (around which the plane waves fade out), a 2×2 mesh of k-points shifted from Γ by 0.5 and 0.5 of a step, Gaussian smearing of 0.02 eV and a dipole correction. Each gas is one molecule in a box, at the same cutoff. Structures were converged on r²SCAN+rVV10's own forces, to 0.03 eV/Å unless a doubt says otherwise, by our optimiser, in which a learned potential only chooses the next point. Each energy is then a single point with a search for lower electronic states, magnetic ones included. The values in HSE06-D3(BJ), rev-vdW-DF2 and RPBE are such single points on r²SCAN+rVV10's structures, and not those methods' own minima or saddles. RPBE has no dispersion term, so can put a state that dispersion binds, as it does a large adsorbed molecule, far too high.", "search": "Paths were searched with the potential PET-MAD (PET-MAD-S 1.6, learned from r²SCAN without spin), with D3(BJ) added. From 2 choices of reacting atoms it relaxed 95 poses with the bonds half made, tried to climb from 2 of them to saddles, and drove the bonds from 10 other starts, and found 12 paths, repeats included. One of the lowest paths was then tried in DFT. Each saddle has a negative curvature in DFT, and was followed down on both sides. A lower path, or another reaction altogether, may exist.", "zero_point_terms": "They are harmonic, from the vibrations of 11 atoms at and around the reacting bonds, with all the others held. Each is for r²SCAN+rVV10's own states, and needn't suit a method whose value is between others."}, "known_errors": ["This sort of step missed our check against measurements. Against 6 measured barriers to the desorption of H₂ from Si, Ge and diamond, and of HCl and HBr from Ge, with zero-point terms added and the lowest of our mechanisms for each, r²SCAN+rVV10 was off by 0.33 eV on average (15% of their mean size), and too high in 4. On the same structures the error was 0.34 eV (15%) in HSE06-D3(BJ), 0.43 eV (19%) in rev-vdW-DF2, 0.49 eV (21%) in RPBE. Of 8 differences over 0.3 eV between those cases, r²SCAN+rVV10 had the right sign in 8, and was off by 0.63 eV (39%) on average. Most of the references rest on desorption peaks with an assumed prefactor, and are uncertain by about 15%. The largest misses, on diamond, are each for one mechanism. ", "In 94 random steps of this kind, a second search with two to four times the tries found a path more than 0.1 eV lower, or one with no barrier, in 6, where barriers averaged 1.0 eV. Six slower ones hadn't ended, and neither search can find a mechanism that wasn't among its routes.", "On our structures, mostly of non-metals, VASP's single points repeated 133 of r²SCAN+rVV10's barriers to 0.008 eV on average (1% of their mean size), and 159 reaction energies to 0.012 eV (1%). A finer k-mesh moved such values by under 0.01 eV on average (under 1%), and by 0.17 eV at most.", "Energies are electronic ones, extrapolated to no smearing, with no zero-point, thermal or entropy terms and no spin–orbit coupling. They hold for this slab and coverage, and the slab's size wasn't varied for this case."], "reacting_bonds": {"site_and_mechanism": "the two groups join and leave", "bonds_to_form": ["H112–H113"], "bonds_to_break": ["Si110–H112", "Ge3–H113"]}, "outcome": "One saddle was found on the path.", "values": [{"quantity": "barrier", "definition": "The energy of the saddle less that of the surface before the step.", "eV": {"r²SCAN+rVV10": 2.07, "HSE06-D3(BJ)": 2.14, "rev-vdW-DF2": 1.81, "RPBE": 1.93}, "agreement": "The slab's 3 methods with dispersion span 0.33 eV, or 16% of r²SCAN+rVV10's value.", "zero_point_term_to_add_eV": {"r²SCAN+rVV10": -0.13}}, {"quantity": "reverse barrier", "definition": "The energy of the saddle less that of the path's end.", "eV": {"r²SCAN+rVV10": 0.9, "HSE06-D3(BJ)": 0.86, "rev-vdW-DF2": 0.94, "RPBE": 1.02}, "agreement": "The slab's 3 methods with dispersion span 0.08 eV, or 9% of r²SCAN+rVV10's value.", "zero_point_term_to_add_eV": {"r²SCAN+rVV10": 0.0}}, {"quantity": "reaction energy", "definition": "The energy of the products apart less that of the surface before the step. It's negative where the step releases energy. The surface after is the lowest of 2 relaxed forms.", "eV": {"r²SCAN+rVV10": 1.24, "HSE06-D3(BJ)": 1.37, "rev-vdW-DF2": 0.94, "RPBE": 0.88}, "agreement": "The slab's 3 methods with dispersion agree on the sign, and span 0.43 eV, or 35% of r²SCAN+rVV10's value. RPBE, without dispersion, has the same sign as r²SCAN+rVV10.", "zero_point_term_to_add_eV": {"r²SCAN+rVV10": -0.16}}, {"quantity": "reaction energy before anything leaves", "definition": "The energy of the path's end less that of the surface before the step.", "eV": {"r²SCAN+rVV10": 1.18, "HSE06-D3(BJ)": 1.28, "rev-vdW-DF2": 0.87, "RPBE": 0.91}, "agreement": "The slab's 3 methods with dispersion agree on the sign, and span 0.41 eV, or 35% of r²SCAN+rVV10's value. RPBE, without dispersion, has the same sign as r²SCAN+rVV10.", "zero_point_term_to_add_eV": {"r²SCAN+rVV10": -0.13}}, {"quantity": "desorption energy of what leaves", "definition": "The energy of the products apart less that of the path's end. It includes the surface's relaxation afterwards, and no barrier to it was searched for.", "eV": {"r²SCAN+rVV10": 0.06, "HSE06-D3(BJ)": 0.09, "rev-vdW-DF2": 0.08, "RPBE": -0.04}, "agreement": "The slab's 3 methods with dispersion agree on the sign, and span 0.03 eV. RPBE, without dispersion, has the opposite sign to r²SCAN+rVV10.", "zero_point_term_to_add_eV": {"r²SCAN+rVV10": -0.03}}], "rate_constants": {"about": "log₁₀ of rates in s⁻¹ over one saddle at one site, by harmonic transition-state theory. Each takes its method's energies, and r²SCAN+rVV10's quantum vibrations of the atoms that the zero-point terms cover, with those under 50 cm⁻¹ raised to that. The spread is that of the methods with dispersion. It isn't the whole error, since tunnelling, other paths, anharmonic motion and the other atoms' entropy are left out. None is given where a barrier is too low for the theory, or from a molecule that the method binds by under 3kT. They haven't been checked against measurements, and aren't rates of growth or etching.", "tables": [{"of": "From the surface before the step over the saddle.", "rates": [{"celsius": 400, "log10_per_second": {"r²SCAN+rVV10": -1.4, "HSE06-D3(BJ)": -1.9, "rev-vdW-DF2": 0.6, "RPBE": -0.3}, "spread_in_decades": 2.5}, {"celsius": 600, "log10_per_second": {"r²SCAN+rVV10": 2.1, "HSE06-D3(BJ)": 1.7, "rev-vdW-DF2": 3.6, "RPBE": 2.9}, "spread_in_decades": 1.9}, {"celsius": 800, "log10_per_second": {"r²SCAN+rVV10": 4.2, "HSE06-D3(BJ)": 3.9, "rev-vdW-DF2": 5.4, "RPBE": 4.9}, "spread_in_decades": 1.5}, {"celsius": 1000, "log10_per_second": {"r²SCAN+rVV10": 5.7, "HSE06-D3(BJ)": 5.4, "rev-vdW-DF2": 6.7, "RPBE": 6.3}, "spread_in_decades": 1.3}]}]}, "notes": ["HSE06-D3(BJ)'s values are less sure, since the program warned of the saddle (dispersion reference change)."], "states": {"about": "All of these are r²SCAN+rVV10's, unless a key names another method. An atom's number is its place in the cell, and a bonded neighbour is any atom within about 1.3 times the sum of the covalent radii, which at a saddle can be a mere contact. Energies count from the surface before the step, with any arriving gas far away. An imaginary wavenumber is from DFT's curvature along a direction that the optimiser's model gave, so its size is a lower limit. Stiff vibrations are the harmonic ones above 1300 cm⁻¹, of the atoms around the reacting bonds alone. Bader's charges are left out where their basins were doubtful, and on a slab with covalent bonds between like atoms, where their signs can mislead. Löwdin's are on another scale, and are too positive by the electrons that their orbitals miss, as their mean shows. A slab's gap and edges are those of the whole thin slab at its k-points, surface states and underside included, so they aren't the material's own. Those points omit Γ, so they can overstate even the slab's gap, and serve only to compare states. Where a molecule has no bound empty level, its LUMO is a state of its box. The dipole is the whole cell's, and is positive where its positive end is on top.", "in_order": [{"state": "the surface before the step", "is": "a minimum", "energy_eV": 0.0, "lengths_Å": {"H112–H113": 4.62, "Si110–H112": 1.5, "Ge3–H113": 1.54}, "stiff_vibrations_per_cm": [2061, 2123], "bonded_neighbours_Å": {"Ge3": "H113 1.54, Si15 2.37, Si17 2.37, Si14 2.37", "Si110": "H112 1.50, Si4 2.45, Si2 2.45, Si6 2.45, Si16 2.68", "H112": "Si110 1.50", "H113": "Ge3 1.54"}, "loewdin_charges_e": {"Ge3": 0.03, "Si110": 0.25, "H112": -0.05, "H113": -0.01, "mean of all atoms": 0.04}, "gap_eV": {"r²SCAN+rVV10": 0.73, "HSE06-D3(BJ)": 1.04}, "band_edges_from_the_vacuum_eV": {"r²SCAN+rVV10": {"highest_filled": -4.99, "lowest_empty": -4.26}, "HSE06-D3(BJ)": {"highest_filled": -5.12, "lowest_empty": -4.09}}, "dipole_e_Å": -0.11}, {"state": "the path's start", "is": "a minimum", "energy_eV": 0.0, "lengths_Å": {"H112–H113": 4.62, "Si110–H112": 1.5, "Ge3–H113": 1.54}}, {"state": "the saddle", "is": "a saddle", "energy_eV": 2.07, "lengths_Å": {"H112–H113": 0.98, "Si110–H112": 1.8, "Ge3–H113": 1.88}, "angles_deg": {"Si110–H112–H113": 135, "Ge3–H113–H112": 151}, "imaginary_wavenumber_per_cm": 571, "bonded_neighbours_Å": {"Ge3": "H113 1.88, Si14 2.39, Si17 2.39, Si15 2.42", "Si110": "H112 1.80, Si6 2.42, Si2 2.42, Si16 2.62", "H112": "H113 0.98, Si110 1.80", "H113": "H112 0.98, Ge3 1.88"}, "loewdin_charges_e": {"Ge3": -0.12, "Si110": 0.13, "H112": -0.04, "H113": 0.06, "mean of all atoms": 0.04}, "gap_eV": {"r²SCAN+rVV10": 0.67, "HSE06-D3(BJ)": 0.93}, "dipole_e_Å": -0.18, "other_bonds_since_the_reactants": "Si4–Si110 parted"}, {"state": "the path's end", "is": "a minimum", "energy_eV": 1.18, "lengths_Å": {"H112–H113": 0.74, "Si110–H112": 4.83, "Ge3–H113": 4.49}, "stiff_vibrations_per_cm": [4385], "bonded_neighbours_Å": {"Ge3": "Si14 2.42, Si17 2.42, Si15 2.42", "Si110": "Si16 2.40, Si2 2.47, Si4 2.47, Si6 2.47", "H112": "H113 0.74", "H113": "H112 0.74"}, "loewdin_charges_e": {"Ge3": -0.21, "Si110": 0.15, "H112": 0.04, "H113": 0.03, "mean of all atoms": 0.04}, "gap_eV": {"r²SCAN+rVV10": 0.81, "HSE06-D3(BJ)": 1.13}, "dipole_e_Å": -0.2}, {"state": "the surface after the step", "is": "a minimum", "bonded_neighbours_Å": {"Ge3": "Si14 2.42, Si17 2.42, Si15 2.42", "Si110": "Si16 2.40, Si4 2.47, Si2 2.47, Si6 2.47"}, "loewdin_charges_e": {"Ge3": -0.21, "Si110": 0.15, "mean of all atoms": 0.04}, "gap_eV": {"r²SCAN+rVV10": 0.8, "HSE06-D3(BJ)": 1.12}, "band_edges_from_the_vacuum_eV": {"r²SCAN+rVV10": {"highest_filled": -5.1, "lowest_empty": -4.3}, "HSE06-D3(BJ)": {"highest_filled": -5.23, "lowest_empty": -4.1}}, "dipole_e_Å": -0.21}, {"state": "the leaving gas", "is": "a molecule of H₂", "lengths_Å": {"H112–H113": 0.74}, "stiff_vibrations_per_cm": [4434], "bonded_neighbours_Å": {"H112": "H113 0.74", "H113": "H112 0.74"}, "loewdin_charges_e": {"H112": 0.04, "H113": 0.04, "mean of all atoms": 0.04}, "homo_lumo_gap_eV": {"r²SCAN+rVV10": 10.91, "HSE06-D3(BJ)": 11.49}}]}, "structures": {"about": "Positions in Å of the reacting groups and the atoms that hold them, with the vacuum along +z. The slab is periodic in its plane, so two bonded atoms may be printed a cell apart. The minima and saddles are r²SCAN+rVV10's.", "the path's start": "Si2 9.02 0.17 17.65; Ge3 5.55 1.92 17.79; Si4 11.99 1.92 17.65; Si6 9.02 3.67 17.65; Si14 6.70 0.00 17.03; Si15 3.31 1.92 17.01; Si16 9.99 1.92 16.39; Si17 6.70 3.85 17.03; Si110 10.00 1.92 19.07; H112 9.98 1.92 20.56; H113 5.53 1.92 19.33", "the saddle": "Si2 8.92 0.10 17.57; Ge3 5.67 1.92 18.00; Si4 12.11 1.92 17.57; Si6 8.92 3.75 17.57; Si14 6.64 0.02 16.94; Si15 3.42 1.92 17.11; Si16 10.02 1.93 16.54; Si17 6.64 3.83 16.94; Si110 9.41 1.92 19.08; H112 7.77 1.92 19.82; H113 6.85 1.93 19.46", "the path's end": "Si2 8.94 0.09 17.56; Ge3 5.55 1.92 18.27; Si4 12.10 1.93 17.57; Si6 8.94 3.76 17.57; Si14 6.60 0.11 17.05; Si15 3.46 1.93 17.06; Si16 9.99 1.93 16.44; Si17 6.59 3.74 17.05; Si110 9.98 1.92 18.85; H112 7.98 -2.19 20.40; H113 7.57 -1.60 20.16"}, "run_times": ["relaxations with the learned potential PET-MAD and D3(BJ) (113 atoms): 59 s on 8 vCPUs (AMD EPYC).", "search for the step's paths with the learned potential PET-MAD and D3(BJ) (113 atoms): 549 s on 16 vCPUs (Intel Xeon).", "r²SCAN+rVV10 relaxation in our DFT code, with the learned potential PET-MAD choosing the steps, 3 runs (111 to 113 atoms): 55 to 122 s each on 16 vCPUs (AMD EPYC).", "r²SCAN+rVV10 single point in our DFT code, with a search for lower electronic states, 7 runs (111 to 113 atoms): 193 to 649 s each on 16 vCPUs (AMD EPYC, Intel Xeon).", "r²SCAN+rVV10 search for saddles and their ends in our DFT code, with the learned potential PET-MAD choosing the steps (113 atoms): 2,578 s on 16 vCPUs (AMD EPYC).", "r²SCAN+rVV10 relaxation of a molecule in our DFT code, with the learned potential PET-MAD choosing the steps (2 atoms): 20 s on 8 vCPUs (AMD EPYC).", "r²SCAN+rVV10 single point of a molecule in our DFT code, with a search for lower electronic states (2 atoms): 23 s on 8 vCPUs (AMD EPYC).", "rev-vdW-DF2 single point of a molecule in our DFT code, with a search for lower electronic states (2 atoms): 12 s on 8 vCPUs (AMD EPYC).", "RPBE single point of a molecule in our DFT code, with a search for lower electronic states (2 atoms): 7 s on 8 vCPUs (AMD EPYC).", "HSE06-D3(BJ) single point of a molecule in our DFT code, with a search for lower electronic states (2 atoms): 13 s on 8 vCPUs (AMD EPYC).", "rev-vdW-DF2 single point in our DFT code, with a search for lower electronic states (113 atoms): 150 s on 16 vCPUs (AMD EPYC).", "RPBE single point in our DFT code, with a search for lower electronic states (113 atoms): 108 s on 16 vCPUs (AMD EPYC).", "HSE06-D3(BJ) single point in our DFT code, with a search for lower electronic states (113 atoms): 20 s on one H200.", "rev-vdW-DF2 single points on 3 structures in our DFT code, with a search for lower electronic states (113 atoms): 451 s on 16 vCPUs (AMD EPYC).", "RPBE single points on 3 structures in our DFT code, with a search for lower electronic states (113 atoms): 426 s on 16 vCPUs (AMD EPYC).", "HSE06-D3(BJ) single points on 3 structures in our DFT code, with a search for lower electronic states (113 atoms): 65 s on one H200.", "r²SCAN+rVV10 force constants by finite differences in our DFT code, 4 runs (111 to 113 atoms): 572 to 994 s each on 16 vCPUs (AMD EPYC).", "r²SCAN+rVV10 force constants by finite differences in our DFT code (2 atoms): 30 s on 8 vCPUs (AMD EPYC)."]}